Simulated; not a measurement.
{"formula": "MnZrTaO6", "space_group": "P4_2nm", "property": "Bader charges", "method": {"name": "r²SCAN+U (U = 1.7 eV on Mn), with Bader's analysis of the density", "program": "our DFT code", "known_error": "In our tests on over 100 crystals, our DFT code's and VASP's mean charges of an element differed by 0.01 e in the median, and by about 0.3 e at most, in perchlorates, where our DFT code's match a calculation with all the electrons."}, "notes": ["A Bader charge is not an oxidation state: in a salt it's usually smaller, and in an alloy it also counts how the atoms share the space.", "Our own script averages the atoms' charges, and gives any maximum of the density on a bond between two like atoms of a non-metal or metalloid to those atoms.", "The values leave out spin–orbit coupling.", "The remaining notes are on the crystal's structure and ground state.", "In our tests on oxides, the gap in r²SCAN with a U missed measured ones by 0.5 eV on average, and was about as often too wide as too narrow.", "r²SCAN+U can choose the wrong magnetic order, or give one to a crystal that really has none."], "structure": {"cell": {"a": 4.794, "c": 9.219}, "sites": [["Mn", "2a", 0, 0, 0], ["Zr", "2a", 0, 0, 0.3329], ["Ta", "2a", 0, 0, 0.6657], ["O", "4c", 0.1867, 0.1867, 0.8375], ["O", "4c", 0.19, 0.19, 0.5112], ["O", "4c", 0.1999, 0.1999, 0.1616]], "relaxed_in": "r²SCAN+U (U = 1.7 eV on Mn)", "starting_structure": "a calculated one from the Alexandria database"}, "values": {"mean_charges_e": {"Mn": 1.9, "Zr": 2.7, "Ta": 3.03, "O": -1.27}, "mean_basin_volumes_Å3": {"Mn": 7.9, "Zr": 10.1, "Ta": 9.1, "O": 13.1}}, "ground_state": {"method": "r²SCAN+U", "program": "our DFT code", "energy_above_hull_meV_per_atom": 46, "magnetic_order": "antiferromagnetic"}, "run_times": {"this_property": ["Our DFT code, r²SCAN+U single point with Bader charges (36 atoms, 96 k-points, spin-polarised): 2.0 min on 16 vCPUs (AMD EPYC)."]}}